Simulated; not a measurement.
{"formula": "SrPtAuSb2", "space_group": "P2_1/m", "property": "relaxed structure and formation energy", "method": {"name": "r²SCAN", "program": "our DFT code", "known_error": "On compounds other than oxides and halides in our tests, it missed measured formation enthalpies by 0.06 eV per atom and volumes by 1.6% on average. Its competing phases and elements may have used any of our builds. Put on one zero, their energies agreed within 0.13 meV per atom in nine of ten, but about one magnetic run in fifty ended in another state."}, "notes": ["A learned potential took the relaxation's first steps, and DFT finished it. No distortion of lower symmetry was looked for, except any that an order of spins or orbitals brings, so the crystal may be unstable against one.", "The values with spin–orbit coupling rest on a further run, with no atom moved. All the others leave it out. In our tests on six compounds, our DFT code and VASP differed by 0.01 eV per atom on average in the coupling's effect on the formation energy.", "The hull is built from a list of measured and predicted phases of these elements, in the same method. Most of those were relaxed by a learned potential and then loosely by DFT, which in a few left the potential's cell as it was.", "In our tests the cohesive energies of 22 transition metals missed by 0.4 eV per atom on average, and a compound carries its elements' errors in proportion.", "The states at the Fermi level are averaged over about 0.1 eV.", "A label such as Sb1 counts that element's sites, in the structure's order.", "The formation energy is relative to fcc Sr (ferromagnetic in r²SCAN, unlike the real metal; the moments lower that metal by about 8 meV per Sr atom), fcc Pt, fcc Au and rhombohedral Sb.", "Our list of phases has no other structure of this formula, so none was compared."], "structure": {"cell": {"a": 4.811, "b": 4.723, "c": 10.755, "beta": 91.63}, "sites": [["Sr", "2e", 0.2335, 0.25, 0.249], ["Pt", "2e", 0.2551, 0.25, 0.6174], ["Au", "2e", 0.8027, 0.25, 0.0005], ["Sb", "2e", 0.2945, 0.25, 0.8618], ["Sb", "2e", 0.7487, 0.25, 0.5023]], "relaxed_in": "r²SCAN", "before_relaxation": {"source": "a calculated one from the Open Quantum Materials Database", "space_group": "P2_1/m", "cell": {"a": 4.802, "b": 4.777, "c": 10.841, "beta": 90.93}, "sites": [["Sr", "2e", 0.243, 0.25, 0.2479], ["Pt", "2e", 0.253, 0.25, 0.618], ["Au", "2e", 0.7777, 0.25, 0.0002], ["Sb", "2e", 0.2737, 0.25, 0.8603], ["Sb", "2e", 0.7494, 0.25, 0.5005]]}}, "values": {"formation_energy_eV_per_atom": -0.766, "energy_above_hull_meV_per_atom": 45, "cohesive_energy_eV_per_atom": 3.96, "band_gap_eV": 0.0, "states_at_fermi_level_per_eV_per_atom": 0.27, "unenhanced_sommerfeld_coefficient_mJ_per_K2_per_mol_of_atoms": 0.63, "density_g_per_cm3": 9.83, "volume_Å3_per_atom": 24.43, "magnetic_order": "none", "formation_energy_with_spin_orbit_eV_per_atom": -0.754, "band_gap_with_spin_orbit_eV": 0.0, "states_at_fermi_level_with_spin_orbit_per_eV_per_atom": 0.26, "dimensions_of_bonding": 3, "is_polar": false, "nearest_neighbours_Å": {"Pt–Sb": 2.63, "Au–Sb": 2.83, "Sr–Au": 3.34}, "neighbours": {"Sr": "4 Au (1 at 3.34, 2 at 3.58 and 1 at 3.88 Å), 8 Sb at 3.51 to 3.64 Å and 4 Pt (2 at 3.66 and 2 at 3.67 Å) [1 more Sb at 4.18 Å]", "Pt": "5 Sb at 2.63 to 2.71 Å and 4 Sr (2 at 3.66 and 2 at 3.67 Å)", "Au": "4 Sb at 2.83 Å, 2 Au at 3.03 Å and 4 Sr (1 at 3.34, 2 at 3.58 and 1 at 3.88 Å) [2 more Au at 3.75 Å]", "Sb1": "1 Pt at 2.63 Å, 4 Au at 2.83 Å and 4 Sr (2 at 3.51 and 2 at 3.64 Å) [1 more Sr at 4.18 Å]", "Sb2": "4 Pt (2 at 2.69, 1 at 2.70 and 1 at 2.71 Å), 4 Sb (2 at 3.36 and 2 at 3.38 Å) and 4 Sr (2 at 3.57, 1 at 3.63 and 1 at 3.64 Å)"}, "lowest_mixture_of_other_formulas": [{"formula": "SrPt4Sb6", "space_group": "C2/c", "share_of_atoms": 0.447, "formation_energy_eV_per_atom": -0.691, "structure_is_by_analogy": true}, {"formula": "SrAuSb", "space_group": "P6_3/mmc", "share_of_atoms": 0.384, "formation_energy_eV_per_atom": -1.019}, {"formula": "Sr2Pt4AuSb3", "space_group": "P-4m2", "share_of_atoms": 0.094, "formation_energy_eV_per_atom": -0.796, "structure_is_from": "Alexandria"}, {"formula": "SrAu5", "space_group": "P6/mmm", "share_of_atoms": 0.075, "formation_energy_eV_per_atom": -0.482, "structure_is_from": "the Materials Project"}], "energy_above_that_mixture_meV_per_atom": 45}, "notes_on_the_results": {"notes": ["No lower state came from starting with parallel spins."]}, "run_times": {"relaxation_and_ground_state": ["The learned potential PET-MAD, first guess at the structure, which DFT may not use (10 atoms): 12 s on 4 vCPUs (Intel Xeon).", "Our DFT code, r²SCAN single point, 2 runs (10 atoms): 12 s (40 k-points, spin-polarised) and 17 s (128 k-points, light settings) on 4 vCPUs (AMD EPYC).", "Our DFT code, r²SCAN single point, 3 runs (10 atoms): from 8 s (128 k-points, spin-polarised, light settings) to 13 s (384 k-points) on 16 vCPUs (AMD EPYC), summing to 30 s.", "Our DFT code, r²SCAN relaxation, 2 runs (10 atoms, 5 steps): 13 s (168 k-points) and 33 s (384 k-points) on 16 vCPUs (AMD EPYC).", "Our DFT code, r²SCAN single point with band energies (10 atoms, 196 k-points, bands at 265 k-points): 15 s on 16 vCPUs (AMD EPYC).", "Our DFT code, r²SCAN single point with density of states (10 atoms, 72 k-points, 576-point k-mesh for the density of states): 16 s on 16 vCPUs (AMD EPYC).", "Our DFT code, r²SCAN+SOC single point with density of states (10 atoms, 72 k-points, 576-point k-mesh for the density of states): 46 s on 16 vCPUs (AMD EPYC).", "Together these used 44 vCPU-minutes."]}}